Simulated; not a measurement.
{"formula": "YAc(AsO4)2", "space_group": "I-4", "property": "relaxed structure and formation energy", "method": {"name": "r²SCAN", "program": "dft", "known_error": "On oxides and halides in our tests, it missed measured formation enthalpies by 0.07 eV per atom and volumes by 1% on average."}, "notes": ["A learned potential took the relaxation's first steps, and DFT finished it. No distortion of lower symmetry was looked for, except any that an order of spins or orbitals brings, so the crystal may be unstable against one.", "The values with spin–orbit coupling rest on a further run, with no atom moved. All the others leave it out.", "The hull is built from a list of measured and predicted phases of these elements, in the same method. Most of those were relaxed by a learned potential and then loosely by DFT, which in a few left the potential's cell as it was.", "In our tests the cohesive energies of 22 transition metals missed by 0.4 eV per atom on average, and a compound carries its elements' errors in proportion.", "A label such as As1 counts that element's sites, in the structure's order.", "Our list of phases has no other structure of this formula, so none was compared.", "Actinium has no stable isotope, so this crystal is radioactive.", "The gap in r²SCAN is typically 20 to 30% too narrow, by our tests."], "values": {"formation_energy_eV_per_atom": -2.578, "energy_above_hull_meV_per_atom": 56, "cohesive_energy_eV_per_atom": 5.59, "band_gap_eV": 4.7, "gap_is_direct": true, "least_direct_gap_eV": 4.7, "density_g_per_cm3": 6.32, "volume_Å3_per_atom": 13.01, "magnetic_order": "none", "formation_energy_with_spin_orbit_eV_per_atom": -2.577, "band_gap_with_spin_orbit_eV": 4.63, "least_direct_gap_with_spin_orbit_eV": 4.63, "dimensions_of_bonding": 3, "is_polar": false, "nearest_neighbours_Å": {"As–O": 1.7, "Y–O": 2.4, "Ac–O": 2.54}, "neighbours": {"Y": "8 O (4 at 2.40 and 4 at 2.46 Å) [YO₈ triangular dodecahedron]", "Ac": "8 O (4 at 2.54 and 4 at 2.59 Å) [AcO₈ triangular dodecahedron]", "As1": "4 O at 1.70 Å [AsO₄ tetrahedron, angles 104 to 120°]", "As2": "4 O at 1.70 Å [AsO₄ tetrahedron]", "O1": "1 As at 1.70 Å, 1 Y at 2.46 Å and 1 Ac at 2.54 Å", "O2": "1 As at 1.70 Å, 1 Y at 2.40 Å and 1 Ac at 2.59 Å"}, "shortest_distances_of_other_pairs_Å": {"Y–Ac": 3.91}, "lowest_mixture_of_other_formulas": [{"formula": "AcAsO4", "space_group": "P2_1/c", "share_of_atoms": 0.5, "formation_energy_eV_per_atom": -2.647, "structure_is_by_analogy": true}, {"formula": "YAsO4", "space_group": "I4_1/amd", "share_of_atoms": 0.5, "formation_energy_eV_per_atom": -2.621, "structure_is_from": "the Materials Project"}], "energy_above_that_mixture_meV_per_atom": 56}, "structure": {"cell": {"a": 5.148, "c": 11.781}, "sites": [["Y", "2a", 0, 0, 0], ["Ac", "2c", 0, 0.5, 0.25], ["As", "2b", 0, 0, 0.5], ["As", "2d", 0, 0.5, 0.75], ["O", "8g", 0.1178, 0.2524, 0.8301], ["O", "8g", 0.1468, 0.7552, 0.4281]], "relaxed_in": "r²SCAN", "before_relaxation": {"source": "a calculated one from the Alexandria database", "space_group": "I-4", "cell": {"a": 5.201, "c": 11.902}, "sites": [["Y", "2a", 0, 0, 0], ["Ac", "2c", 0, 0.5, 0.25], ["As", "2b", 0, 0, 0.5], ["As", "2d", 0, 0.5, 0.75], ["O", "8g", 0.1222, 0.2508, 0.8301], ["O", "8g", 0.1489, 0.753, 0.4276]]}}, "notes_on_the_results": {"notes": ["Through its 8 O, Y shares edges with 4 Ac, and corners with 8 As. Through its 8 O, Ac shares edges with 4 Y, and corners with 8 As. Through its 4 O, each As shares corners with 4 Y and 4 Ac.", "The formation energy is relative to hcp Y (ferromagnetic in r²SCAN, unlike the real metal; the moments lower that metal by about 40 meV per Y atom), fcc Ac, black As (not its usual form) and O₂ molecules.", "No moments survive from a start with parallel spins.", "The band gap is direct, at Γ."]}, "run_times": {"relaxation_and_ground_state": ["The learned potential PET-MAD, first guess at the structure, which DFT may not use (12 atoms): 23 s on 4 vCPUs (Intel Xeon).", "r²SCAN single point, 3 runs (12 atoms): from 11 s (36 k-points) to 47 s (75 k-points, spin-polarised) on 4 vCPUs (Intel Xeon), summing to 98 s.", "r²SCAN relaxation (12 atoms, 75 k-points, 6 steps): 85 s on 4 vCPUs (Intel Xeon).", "r²SCAN single point with band energies, 2 runs (12 atoms, 75 k-points): 22 s (bands at 3 k-points) and 48 s (bands at 80 k-points) on 4 vCPUs (Intel Xeon).", "r²SCAN+SOC single point with band energies (12 atoms, 36 k-points, bands at 7 k-points): 68 s on 4 vCPUs (Intel Xeon).", "Together these used 23 vCPU-minutes."]}}